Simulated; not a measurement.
{"formula": "V4O9", "space_group": "Pnma", "property": "magnetic ordering temperature, exchange couplings and magnons", "method": {"name": "r²SCAN linear response, with a classical Monte Carlo", "program": "The DFT code and UppASD 6.0.2"}, "notes": ["These values belong to the calculated collinear order, which may well not be the real one, and another order would have others.", "The spins are turned slightly, with all the electrons free to relax, and the energy is mapped on E = −Σ J e·e over pairs of unit vectors, so a positive J favours parallel spins.", "The response leaves out the U with which the crystal was relaxed.", "The Curie–Weiss temperature is much rougher than an ordering temperature, and can have the wrong sign where couplings compete.", "A coupling's neighbours are the number of such pairs that an atom of its first site has, on average.", "An element's sites are numbered as they come in the structure.", "The remaining notes are on the crystal's structure and ground state.", "r²SCAN+U can choose the wrong magnetic order, or give one to a crystal that really has none.", "A U can give moments to a compound with one d electron that really has none, as it does the metal SrVO₃, and VO₂, whose ions really pair."], "caution": "Some of these results are doubtful; see the notes after them.", "structure": {"cell": {"a": 17.733, "b": 3.624, "c": 9.398}, "sites": [["V", "4c", 0.0067, 0.25, 0.2292], ["V", "4c", 0.1838, 0.25, 0.0447], ["V", "4c", 0.3334, 0.25, 0.2951], ["V", "4c", 0.4194, 0.25, 0.96], ["O", "4c", 0.0511, 0.25, 0.4501], ["O", "4c", 0.1073, 0.25, 0.1423], ["O", "4c", 0.1558, 0.25, 0.8425], ["O", "4c", 0.2609, 0.25, 0.1851], ["O", "4c", 0.2978, 0.25, 0.4875], ["O", "4c", 0.3338, 0.25, 0.9145], ["O", "4c", 0.4116, 0.25, 0.1564], ["O", "4c", 0.454, 0.25, 0.4089], ["O", "4c", 0.4761, 0.25, 0.7761]], "relaxed_in": "r²SCAN+U (U = 1 eV on V)", "starting_structure": "a measured one from the Crystallography Open Database"}, "values": {"curie_temperature_K": 187, "mean_field_temperature_K": 376, "curie_weiss_temperature_K": 338, "model_keeps_the_order": true, "magnon_bandwidth_meV": 588, "spin_wave_stiffness_meV_Å2": 352, "exchange_stiffness_pJ_per_m": 1.9, "mean_spins_with_what_they_induce_μB": {"V1": 0.44, "V2": 0.82, "V3": 0.74}, "chief_couplings": [{"pair": "V2–V3", "distance_Å": 2.98, "neighbours": 2, "J_meV": 10.1}, {"pair": "V2–V3", "distance_Å": 3.55, "neighbours": 1, "J_meV": 39.5}, {"pair": "V1–V3", "distance_Å": 3.08, "neighbours": 1, "J_meV": 10.5}, {"pair": "V1–V2", "distance_Å": 3.59, "neighbours": 1, "J_meV": 4.7}, {"pair": "V1–V1", "distance_Å": 3.62, "neighbours": 2, "J_meV": 26.6}, {"pair": "V2–V2", "distance_Å": 3.62, "neighbours": 2, "J_meV": 3.7}, {"pair": "V3–V3", "distance_Å": 3.62, "neighbours": 2, "J_meV": 32.2}]}, "ground_state": {"method": "r²SCAN+U", "program": "dft", "energy_above_hull_meV_per_atom": 9, "magnetic_order": "ferromagnetic", "kind_of_order_is_decided_in_this_method": false}, "notes_on_the_results": {"notes": ["An oxide or a halide without a gap is often a false metal, whose couplings can be far from the real crystal's.", "In this calculation it is a metal. The moment on V4 (0.22 μB) counts as induced, and not as a spin. Induced moments are by Hirshfeld's partitioning.", "All of one atom's couplings add up to: V1 +69.5, V2 +61.5, V3 +129 meV. The model fades them out between 12 and 24 Å, and each sum is of the faded ones, though the chief couplings are given whole.", "In the model this order is stable against every small turn, so no spiral, canting or other order lies lower.", "Moments this small change their size as they turn, which the model leaves out, so the temperatures may be wrong by a factor of two or more.", "The magnons are from linear spin-wave theory without anisotropy. Their stiffness is the geometric mean of three principal values that run from 260 to 600 meV Å². The higher magnons would be broadened by the electrons' spin flips. The model holds these small moments at a fixed size, so its magnons may be far off.", "The response is on a k-mesh of 200 points, with a smearing of 0.1 eV.", "A metal's distant couplings converge slowly. In our test on 142 metals of up to 16 atoms, by the force theorem, a k-mesh 1.5 times as fine, with the couplings faded out by 36 Å, changed the mean-field temperature by a median 1%. It changed those stiffnesses and magnon speeds that we would give as values by a median 3%, and one in ten by over 14%, and it reversed the order's stability against small turns in 9 of the metals.", "The remaining notes are on the crystal's structure and ground state.", "The ground state's band gap isn't given, since it didn't pass our checks.", "Started from a learned potential's guess instead, DFT relaxes the crystal into another form, with space group Pnma and 11.74 Å³ per atom, which is 3 meV per atom lower.", "The magnetic order is undecided, since the lowest states are too close to rank with confidence."]}, "run_times": {"this_property": ["r²SCAN single point (52 atoms, 36 k-points, spin-polarised, light settings): 59 s on 16 vCPUs (AMD EPYC).", "r²SCAN single point with exchange couplings (52 atoms, 200 k-points, spin-polarised): 5.9 min on 60 vCPUs (Intel Xeon).", "UppASD, classical Heisenberg Monte Carlo temperature scan with the model's ground state and spin waves (12 spins and 6,848 couplings per cell, supercells of some thousands of spins): 7.6 min on 2 vCPUs (Intel Xeon).", "Together these used 6.4 vCPU-hours."]}}